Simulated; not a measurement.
{"formula": "CaY2ZrO6", "space_group": "R3", "property": "surface energy and band edges", "of": {"face": "(1 0 -1 1)", "terminations": ["O, with Y at 0.33 Å, O at 0.90 Å and Zr at 1.32 Å beneath it as cut", "O, with Ca at 0.51 Å beneath it as cut"]}, "method": {"name": "r²SCAN on a slab", "program": "dft"}, "notes": ["The cut breaks 10.0 Y–O (2.27 to 2.37 Å), 6.7 Ca–O (2.29 to 2.46 Å) and 3.3 Zr–O (2.17 Å) bonds per nm², for the two new faces together.", "The slab's two sides differ, so its energy and stress are their means, and any pair of numbers is in the order of the terminations.", "The slab is bare and stoichiometric. A learned potential (PET-OMat) chose its cut.", "The remaining notes are on the crystal's structure and ground state.", "The gap in r²SCAN is typically 20 to 30% too narrow, by our tests."], "caution": "Some of these results are doubtful; see the notes after them.", "values": {"mean_surface_energy_J_per_m2": null, "ionisation_energy_eV": null, "electron_affinity_eV": null}, "structure": {"cell": {"a": 5.707, "c": 14.949}, "sites": [["Ca", "3a", 0, 0, 0], ["Y", "3a", 0, 0, 0.2188], ["Y", "3a", 0, 0, 0.7207], ["Zr", "3a", 0, 0, 0.5086], ["O", "9b", 0.01, 0.3697, 0.7807], ["O", "9b", 0.0586, 0.6748, 0.2741]], "relaxed_in": "r²SCAN", "starting_structure": "a calculated one from the Alexandria database", "slab": {"atoms": 50, "thickness_A": 23.5, "surface_cell": {"a": 5.71, "b": 5.97, "gamma": 118.5}}}, "ground_state": {"method": "r²SCAN", "program": "dft", "energy_above_hull_meV_per_atom": 43, "magnetic_order": "none"}, "notes_on_the_results": {"notes": ["As cut, the slab has an electric field inside, from a polar cut or from charge that passes between its sides, and it wasn't relaxed. Another termination of this face needn't have one. Such a field tilts a slab's levels, and makes its energy depend on its thickness. So its figures are unreliable, and none is given as a value."], "on_the_method": {"known_error": "None applies, since it gives no value."}}, "run_times": {"this_property": ["The learned potential PET-OMat, first guess at the structure, which DFT may not use (10 atoms): 9 s on 4 vCPUs (AMD EPYC).", "The learned potential PET-OMat, screening and relaxations of candidate slabs, 6 runs (at most 128 atoms): from 69 s (1 face) to 8.4 min (14 faces) on 16 vCPUs, summing to 18 min.", "r²SCAN single point, 17 runs: from 23 s (40 atoms, 12 k-points, cell with vacuum) to 4.7 min (90 atoms, 50 k-points, cell with vacuum) on 16 vCPUs, summing to 23 min.", "r²SCAN single point, 6 runs (10 atoms): from 16 s (80 k-points) to 23 s (108 k-points) on 4 vCPUs (Intel Xeon), summing to 2.0 min.", "r²SCAN relaxation in a fixed cell, 2 runs (6 k-points, cell with vacuum): 35 s (40 atoms, 6 steps) and 44 s (60 atoms, 7 steps) on 16 vCPUs (Intel Xeon).", "r²SCAN single point with band energies (60 atoms, 12 k-points, bands at 29 k-points, cell with vacuum): 41 s on 16 vCPUs (AMD EPYC).", "r²SCAN single point with band energies, 2 runs (10 atoms, bands at 1 k-point): 8 s (50 k-points) and 9 s (4×4×4 k-mesh) on 4 vCPUs (Intel Xeon).", "HSE06 single point with band energies (10 atoms, 50 k-points, bands at 6 k-points): 23 s on 16 vCPUs (Intel Xeon).", "HSE06 single point (40 atoms, 6 k-points, cell with vacuum): 38 s on 16 vCPUs (AMD EPYC).", "Together these used 12 vCPU-hours.", "These runs were for 7 cuts of its faces together."]}}